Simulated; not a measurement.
{"formula": "Pd2IrTe2", "space_group": "Ibam", "property": "Mössbauer parameters", "of": {"nucleus": "193Ir"}, "method": {"name": "r²SCAN", "program": "dft", "known_error": "These runs use's own PAW data, which differ from the ground state's."}, "notes": ["Spin–orbit coupling is left out, which can move the gradients at and beside Ir and Te. In our tests it moved some heavy elements' by next to nothing, and Bi's in Bi₂Se₃ by over half.", "Where the asymmetry is near 1, the signs and Vzz's axis say little."], "values": {"sites": {"Ir": {"isomer_shift_mm_per_s": -1.15, "quadrupole_splitting_mm_per_s": 1.08, "Vzz_1e21_V_per_m2": 6.3, "asymmetry": 0.86, "Vzz_axis": "along b"}}}, "structure": {"cell": {"a": 6.408, "b": 10.962, "c": 5.599}, "sites": [["Pd", "8j", 0.1388, 0.3913, 0], ["Ir", "4a", 0, 0, 0.25], ["Te", "8j", 0.2344, 0.1461, 0]], "relaxed_in": "r²SCAN", "starting_structure": "a calculated one from the Alexandria database"}, "ground_state": {"method": "r²SCAN", "program": "dft", "energy_above_hull_meV_per_atom": 75, "magnetic_order": "none"}, "notes_on_the_results": {"notes": ["The parameters are for atoms at rest. Velocities are for the γ ray of 73 keV. The splitting has the sign of eQVzz, for the ground level's tabulated quadrupole moment Q of +751 mb (Stone, IAEA, INDC(NDS)-0833, 2021).", "By Löwdin's projections in the DFT code, Ir's d orbitals hold 8.19 electrons, and dxy + dx²−y² − (dxz + dyz)/2 − dz² is −0.03, with z along the axis of Vzz. These counts move charge from anions to cations, so they compare only between sites with like neighbours, and to about 0.03 electron. A positive imbalance makes Vzz more positive, but uneven p orbitals, which aren't counted, often outweigh it.", "The isomer shift is against Ir metal, from the density at the nucleus by a straight line that is fitted to the measured shifts of 7 sites. So few sites make the known error itself unsure, and five of them are complex ions, which we calculated in salts of our own choice."]}, "run_times": {"this_property": ["r²SCAN single point with electric field gradients (10 atoms, 2,025 k-points): 36 s on 16 vCPUs (Intel Xeon).", "r²SCAN single point with electric field gradients on a coarser k-mesh as a check (10 atoms, 960 k-points): 1.8 min on 4 vCPUs (Intel Xeon).", "r²SCAN single point (10 atoms, 576 k-points): 16 s on 16 vCPUs (AMD EPYC).", "Together these used 21 vCPU-minutes."]}}